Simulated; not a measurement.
{"formula": "Nb2VSb", "space_group": "Ama2", "property": "relaxed structure and formation energy", "method": {"name": "r²SCAN", "program": "dft", "known_error": "On magnetic metals in our tests, it missed measured formation enthalpies by 0.08 eV per atom and volumes by 2% on average. Its competing phases and elements may have used any of our builds. Put on one zero, their energies agreed within 0.13 meV per atom in nine of ten, but about one magnetic run in fifty ended in another state."}, "notes": ["A learned potential took the relaxation's first steps, and DFT finished it. No distortion of lower symmetry was looked for, except any that an order of spins or orbitals brings, so the crystal may be unstable against one.", "The values with spin–orbit coupling rest on a further run, with no atom moved and the spins started along c. All the others leave it out.", "The hull is built from a list of measured and predicted phases of these elements, in the same method. Most of those were relaxed by a learned potential and then loosely by DFT, which in a few left the potential's cell as it was.", "In our tests the cohesive energies of 22 transition metals missed by 0.4 eV per atom on average, and a compound carries its elements' errors in proportion.", "The states at the Fermi level are averaged over about 0.1 eV.", "A label such as Nb1 counts that element's sites, in the structure's order.", "The formation energy is relative to bcc Nb, bcc V and rhombohedral Sb.", "Our list of phases has no other structure of this formula, so none was compared."], "caution": "Some of these results are doubtful; see the notes after them.", "structure": {"cell": {"a": 5.205, "b": 7.274, "c": 7.311}, "sites": [["Nb", "4a", 0, 0, 0], ["Nb", "4b", 0.25, 0.1236, 0.3702], ["V", "4b", 0.25, 0.3714, 0.1196], ["Sb", "4b", 0.25, 0.2413, 0.7458]], "relaxed_in": "r²SCAN", "before_relaxation": {"source": "a calculated one from the Open Quantum Materials Database", "space_group": "Ama2", "cell": {"a": 5.249, "b": 7.299, "c": 7.329}, "sites": [["Nb", "4a", 0, 0, 0], ["Nb", "4b", 0.25, 0.1235, 0.3696], ["V", "4b", 0.25, 0.3715, 0.1199], ["Sb", "4b", 0.25, 0.241, 0.7456]]}}, "values": {"formation_energy_eV_per_atom": -0.289, "energy_above_hull_meV_per_atom": 46, "cohesive_energy_eV_per_atom": 5.31, "band_gap_eV": 0.0, "states_at_fermi_level_per_eV_per_atom": 0.39, "unenhanced_sommerfeld_coefficient_mJ_per_K2_per_mol_of_atoms": 0.93, "density_g_per_cm3": 8.6, "volume_Å3_per_atom": 17.3, "magnetic_order": "antiferromagnetic", "kind_of_order_is_decided_in_this_method": false, "net_moment_μB_per_formula_unit": 0.0, "formation_energy_with_spin_orbit_eV_per_atom": -0.288, "band_gap_with_spin_orbit_eV": 0.0, "states_at_fermi_level_with_spin_orbit_per_eV_per_atom": 0.39, "dimensions_of_bonding": 3, "is_polar": true, "nearest_neighbours_Å": {"Nb–V": 2.57, "Nb–Nb": 2.6, "V–Sb": 2.84}, "neighbours": {"Nb1": "6 Nb (2 at 2.60, 2 at 3.14 and 2 at 3.18 Å), 4 Sb (2 at 2.87 and 2 at 2.91 Å) and 4 V (2 at 3.12 and 2 at 3.21 Å)", "Nb2": "4 V (1 at 2.57, 1 at 2.59 and 2 at 3.18 Å), 4 Sb (1 at 2.88 and 3 at 2.93 Å) and 6 Nb (2 at 3.14, 2 at 3.16 and 2 at 3.18 Å)", "V": "8 Nb (2 at 2.57 to 2.59 and 6 at 3.12 to 3.21 Å), 4 Sb (1 at 2.84, 2 at 2.88 and 1 at 2.89 Å) and 2 V at 3.21 Å", "Sb": "4 V (1 at 2.84, 2 at 2.88 and 1 at 2.89 Å) and 8 Nb at 2.87 to 2.93 Å [icosahedron]"}, "lowest_mixture_of_other_formulas": [{"formula": "Nb3Sb", "space_group": "Pm-3n", "share_of_atoms": 0.667, "formation_energy_eV_per_atom": -0.364, "structure_is_from": "the Materials Project"}, {"formula": "V3Sb", "space_group": "Pm-3n", "share_of_atoms": 0.333, "formation_energy_eV_per_atom": -0.278, "structure_is_from": "the Materials Project"}], "energy_above_that_mixture_meV_per_atom": 46}, "notes_on_the_results": {"notes": ["The magnetic order is undecided, since the lowest states are too close to rank with confidence. Only some starts reach its moments, and DFT often gives such a metal moments that the real one lacks, so this one's may not be real."]}, "run_times": {"relaxation_and_ground_state": ["The learned potential PET-OMat, first guess at the structure, which DFT may not use (8 atoms): 9 s on 4 vCPUs (AMD EPYC).", "r²SCAN single point, 10 runs (8 atoms): from 10 s (250 k-points, light settings) to 52 s (240 k-points, spin-polarised, light settings) on 4 vCPUs (AMD EPYC), summing to 3.9 min.", "r²SCAN single point, 7 runs (spin-polarised): from 19 s (16 atoms, 120 k-points, light settings) to 32 s (8 atoms, 640 k-points) on 16 vCPUs, summing to 3.0 min.", "r²SCAN relaxation, 2 runs (8 atoms, 250 k-points): 8 s (2 steps) and 11 s (5 steps) on 16 vCPUs (AMD EPYC).", "r²SCAN single point with band energies (8 atoms, 640 k-points, bands at 446 k-points, spin-polarised): 56 s on 16 vCPUs (AMD EPYC).", "r²SCAN single point with density of states, 2 runs (8 atoms, 128 k-points, 1,024-point k-mesh for the density of states, spin-polarised): 30 to 32 s each on 16 vCPUs (AMD EPYC).", "r²SCAN+SOC single point with density of states (8 atoms, 128 k-points, 1,024-point k-mesh for the density of states): 90 s on 16 vCPUs (AMD EPYC).", "Together these used 2.1 vCPU-hours."]}}